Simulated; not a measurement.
{"material": "Ge/ZnSe₀.₇₅Te₀.₂₅ on Ge(110)", "family": "junctions between semiconductors of different families", "design": {"substrate": "Ge", "face": "110", "first": "Ge", "second": "ZnSe0.75Te0.25"}, "junction": "Ge/ZnSe₀.₇₅Te₀.₂₅ on Ge(110)", "substrate": "Ge", "face": "110", "method": "VASP. Each layer is strained to the substrate's lattice and relaxed in r²SCAN+rVV10. Its band edges are HSE06's, plus the shift that spin–orbit coupling gives the valence edge in r²SCAN. A superlattice of the two, relaxed in r²SCAN, lines them up. An alloy's conduction edge is the centre of its lowest unfolded valley. Its valence edge comes from the centre of its cell's three top levels, split again by the standard three-band formula, with its parents' calculated splitting under this strain and the cell's own strength of spin–orbit coupling.", "check_against_measurements": {"summary": "Against 14 measured junctions between families, the barrier for holes missed by 0.38 eV on average and by up to 0.75. Ten have germanium or its tin alloy as one side, six of them from one laboratory, and all ten steps came out too large in size. Only two join a III–V to a II–VI, and both came out about 0.2 eV too small. The other two, with silicon and copper chloride, came out 0.6 eV too small, and silicon-rich layers were left out of these rules after that was seen. Ten were measured on (001), where the offset depends on the interface's make-up, and all were calculated on (110). Barriers for electrons missed by 0.34 on average, their changes were no better than predicting none, and the gaps weren't scored.", "properties": {"barrier for holes": {"bar": "missed, with values 0.38 eV off on average against a bar of 0.34, though its error in a change is 0.17 where predicting no change has 0.49", "least_change_taken_as_resolved": "0.65 eV"}}, "failed": {"barrier for electrons": "an error in a change of 0.34 eV, against a bar of 0.17 and 0.33 for predicting no change"}}, "limits": "The atoms are at rest and the interfaces abrupt. Each layer is taken as coherent and uniform, whether or not it could be grown so. This method's gaps are mostly too small, by up to about 0.3 eV in cubic III–V compounds, 0.5 in cubic II–VI ones and 0.9 in ZnO, so it can close a narrow gap that is really open. Real interfaces between families mix and dope each other, which is left out. Against the centre of the top levels in cells of 256 atoms, in r²SCAN without spin–orbit coupling, an alloy's valence edge was mostly within 0.04 eV, but up to 0.12 too low in alloys of very unlike anions, whose highest, partly localised level lay up to 0.18 above it. The small cell also mixes the valleys, so the conduction edge can lie 0.3 eV above the cell's lowest level, and is then uncertain by about 0.1.", "definition": "A barrier is the step in energy that a carrier meets in passing from the first layer into the second, as the mean of the superlattice's two interfaces. For electrons it is the second layer's conduction edge less the first's, and for holes the first layer's valence edge less the second's.", "barriers_eV": {"HSE06": {"electrons": 0.147, "holes": 1.147}, "HSE06 with spin–orbit coupling": {"electrons": 0.147, "holes": 1.09}}, "alignment_as_calculated": "of type I, with both carriers in the first layer, though its smaller barrier is near enough to zero for the method's error to change the type", "first_layer": {"material": "Ge", "cell": "four atoms", "unstrained_a_by_Vegards_law_A": 5.65, "mean_strain_in_plane_percent": 0.0, "strain_along_growth_axis_percent": -0.0, "mean_tensile_stress_in_plane_GPa": -0.1, "mean_bond_lengths_A": {"Ge–Ge": 2.447}, "band_gap_eV": {"HSE06": 0.812, "HSE06 with spin–orbit coupling": 0.716}, "HSE06_valleys_above_conduction_edge_eV": {"L": [-0.0, -0.0, 0.0, 0.0], "Γ": [0.09], "Δ": [0.24, 0.24, 0.24], "X": [0.44, 0.44, 0.44]}, "r2SCAN_splitting_of_top_two_valence_bands_eV": 0.0, "structure_before_relaxing": {"cell_A": [[3.995, 0.0, 0.0], [0.0, 5.65, 0.0], [0.0, 0.0, 3.995]], "symbols": ["Ge", "Ge", "Ge", "Ge"], "positions_A": [[0.0, 0.0, 0.999], [0.0, 1.412, 2.996], [1.998, 2.825, 2.996], [1.998, 4.238, 0.999]]}, "structure_after_relaxing": {"cell_A": [[3.995, 0.0, 0.0], [0.0, 5.65, 0.0], [0.0, 0.0, 3.995]], "symbols": ["Ge", "Ge", "Ge", "Ge"], "positions_A": [[0.0, 0.0, 0.999], [0.0, 1.412, 2.996], [1.998, 2.825, 2.996], [1.998, 4.238, 0.999]]}}, "second_layer": {"material": "ZnSe0.75Te0.25", "cell": "one special quasirandom structure of 32 atoms", "unstrained_a_by_Vegards_law_A": 5.757, "mean_strain_in_plane_percent": -1.86, "strain_along_growth_axis_percent": 1.53, "mean_tensile_stress_in_plane_GPa": -2.2, "mean_bond_lengths_A": {"Zn–Se": 2.443, "Zn–Te": 2.58}, "band_gap_eV": {"HSE06": 2.105, "HSE06 with spin–orbit coupling": 1.953}, "HSE06_valleys_above_conduction_edge_eV": {"Γ": [0.0], "L": [1.19, 1.19, 0.88, 0.88], "X": [1.23, 1.23, 0.99], "Δ": [1.32, 1.33, 1.1]}, "splitting_of_top_two_valence_bands_from_its_parents_under_this_strain_eV": 0.122, "small_cells_own_highest_level_above_the_valence_edge_eV": 0.093, "structure_before_relaxing": {"cell_A": [[7.99, 0.0, 0.0], [0.0, 11.3, 0.0], [0.0, 0.0, 8.234]], "symbols": ["Zn", "Se", "Zn", "Se", "Zn", "Se", "Zn", "Se", "Zn", "Se", "Zn", "Se", "Zn", "Te", "Zn", "Se", "Zn", "Se", "Zn", "Se", "Zn", "Te", "Zn", "Te", "Zn", "Se", "Zn", "Se", "Zn", "Te", "Zn", "Se"], "positions_A": [[0.0, 0.0, 1.029], [0.0, 1.412, 3.088], [1.998, 2.825, 3.088], [1.998, 4.238, 1.029], [0.0, 0.0, 5.146], [0.0, 1.412, 7.205], [1.998, 2.825, 7.205], [1.998, 4.238, 5.146], [0.0, 5.65, 1.029], [0.0, 7.062, 3.088], [1.998, 8.475, 3.088], [1.998, 9.888, 1.029], [0.0, 5.65, 5.146], [0.0, 7.062, 7.205], [1.998, 8.475, 7.205], [1.998, 9.888, 5.146], [3.995, 0.0, 1.029], [3.995, 1.412, 3.088], [5.993, 2.825, 3.088], [5.993, 4.238, 1.029], [3.995, 0.0, 5.146], [3.995, 1.412, 7.205], [5.993, 2.825, 7.205], [5.993, 4.238, 5.146], [3.995, 5.65, 1.029], [3.995, 7.062, 3.088], [5.993, 8.475, 3.088], [5.993, 9.888, 1.029], [3.995, 5.65, 5.146], [3.995, 7.062, 7.205], [5.993, 8.475, 7.205], [5.993, 9.888, 5.146]]}, "structure_after_relaxing": {"cell_A": [[7.99, 0.0, 0.0], [0.0, 11.3, 0.0], [0.0, 0.0, 8.267]], "symbols": ["Zn", "Se", "Zn", "Se", "Zn", "Se", "Zn", "Se", "Zn", "Se", "Zn", "Se", "Zn", "Te", "Zn", "Se", "Zn", "Se", "Zn", "Se", "Zn", "Te", "Zn", "Te", "Zn", "Se", "Zn", "Se", "Zn", "Te", "Zn", "Se"], "positions_A": [[0.013, 0.017, 1.051], [0.022, 1.365, 3.084], [1.991, 2.794, 3.099], [1.982, 4.189, 1.083], [0.001, 0.042, 5.147], [0.021, 1.361, 7.249], [1.91, 2.909, 7.243], [1.982, 4.185, 5.126], [0.005, 5.607, 1.136], [0.011, 7.076, 3.078], [1.985, 8.486, 3.088], [1.978, 9.894, 1.089], [0.092, 5.699, 5.064], [0.013, 7.073, 7.252], [1.998, 8.692, 7.243], [1.978, 9.899, 5.111], [3.983, -0.061, 1.133], [3.976, 1.374, 3.083], [6.001, 2.71, 3.012], [6.003, 4.198, 1.084], [3.997, -0.04, 5.06], [3.978, 1.363, 7.244], [6.084, 2.835, 7.33], [6.008, 4.189, 5.126], [3.985, 5.592, 1.124], [3.981, 7.075, 3.081], [6.004, 8.47, 3.098], [6.011, 9.897, 1.085], [3.904, 5.671, 5.074], [3.982, 7.071, 7.249], [5.992, 8.669, 7.229], [6.014, 9.9, 5.11]]}}, "superlattice_before_relaxing": {"cell_A": [[7.99, 0.0, 0.0], [0.0, 11.3, 0.0], [0.0, 0.0, 32.514]], "symbols": ["Ge", "Ge", "Ge", "Ge", "Ge", "Ge", "Ge", "Ge", "Ge", "Ge", "Ge", "Ge", "Ge", "Ge", "Ge", "Ge", "Ge", "Ge", "Ge", "Ge", "Ge", "Ge", "Ge", "Ge", "Ge", "Ge", "Ge", "Ge", "Ge", "Ge", "Ge", "Ge", "Ge", "Ge", "Ge", "Ge", "Ge", "Ge", "Ge", "Ge", "Ge", "Ge", "Ge", "Ge", "Ge", "Ge", "Ge", "Ge", "Ge", "Ge", "Ge", "Ge", "Ge", "Ge", "Ge", "Ge", "Ge", "Ge", "Ge", "Ge", "Ge", "Ge", "Ge", "Ge", "Zn", "Se", "Zn", "Se", "Zn", "Se", "Zn", "Se", "Zn", "Se", "Zn", "Se", "Zn", "Te", "Zn", "Se", "Zn", "Se", "Zn", "Se", "Zn", "Te", "Zn", "Te", "Zn", "Se", "Zn", "Se", "Zn", "Te", "Zn", "Se", "Zn", "Se", "Zn", "Se", "Zn", "Se", "Zn", "Se", "Zn", "Se", "Zn", "Se", "Zn", "Te", "Zn", "Se", "Zn", "Se", "Zn", "Se", "Zn", "Te", "Zn", "Te", "Zn", "Se", "Zn", "Se", "Zn", "Te", "Zn", "Se"], "positions_A": [[7.99, 0.0, 0.999], [7.99, 1.412, 2.996], [1.998, 2.825, 2.996], [1.998, 4.238, 0.999], [7.99, 0.0, 4.994], [7.99, 1.412, 6.992], [1.998, 2.825, 6.992], [1.998, 4.238, 4.994], [7.99, 0.0, 8.989], [7.99, 1.412, 10.987], [1.998, 2.825, 10.987], [1.998, 4.238, 8.989], [7.99, 0.0, 12.984], [7.99, 1.412, 14.982], [1.998, 2.825, 14.982], [1.998, 4.238, 12.984], [7.99, 5.65, 0.999], [7.99, 7.062, 2.996], [1.998, 8.475, 2.996], [1.998, 9.888, 0.999], [7.99, 5.65, 4.994], [7.99, 7.062, 6.992], [1.998, 8.475, 6.992], [1.998, 9.888, 4.994], [7.99, 5.65, 8.989], [7.99, 7.062, 10.987], [1.998, 8.475, 10.987], [1.998, 9.888, 8.989], [7.99, 5.65, 12.984], [7.99, 7.062, 14.982], [1.998, 8.475, 14.982], [1.998, 9.888, 12.984], [3.995, 0.0, 0.999], [3.995, 1.412, 2.996], [5.993, 2.825, 2.996], [5.993, 4.238, 0.999], [3.995, 0.0, 4.994], [3.995, 1.412, 6.992], [5.993, 2.825, 6.992], [5.993, 4.238, 4.994], [3.995, 0.0, 8.989], [3.995, 1.412, 10.987], [5.993, 2.825, 10.987], [5.993, 4.238, 8.989], [3.995, 0.0, 12.984], [3.995, 1.412, 14.982], [5.993, 2.825, 14.982], [5.993, 4.238, 12.984], [3.995, 5.65, 0.999], [3.995, 7.062, 2.996], [5.993, 8.475, 2.996], [5.993, 9.888, 0.999], [3.995, 5.65, 4.994], [3.995, 7.062, 6.992], [5.993, 8.475, 6.992], [5.993, 9.888, 4.994], [3.995, 5.65, 8.989], [3.995, 7.062, 10.987], [5.993, 8.475, 10.987], [5.993, 9.888, 8.989], [3.995, 5.65, 12.984], [3.995, 7.062, 14.982], [5.993, 8.475, 14.982], [5.993, 9.888, 12.984], [0.013, 0.017, 17.031], [0.022, 1.365, 19.065], [1.991, 2.794, 19.08], [1.982, 4.189, 17.063], [0.001, 0.042, 21.128], [0.021, 1.361, 23.229], [1.91, 2.909, 23.224], [1.982, 4.185, 21.106], [0.005, 5.607, 17.116], [0.011, 7.076, 19.058], [1.985, 8.486, 19.068], [1.978, 9.894, 17.07], [0.092, 5.699, 21.045], [0.013, 7.073, 23.233], [1.998, 8.692, 23.223], [1.978, 9.899, 21.092], [3.983, 11.239, 17.113], [3.976, 1.374, 19.064], [6.001, 2.71, 18.993], [6.003, 4.198, 17.065], [3.997, 11.26, 21.041], [3.978, 1.363, 23.224], [6.084, 2.835, 23.311], [6.008, 4.189, 21.106], [3.985, 5.592, 17.105], [3.981, 7.075, 19.061], [6.004, 8.47, 19.079], [6.011, 9.897, 17.066], [3.904, 5.671, 21.054], [3.982, 7.071, 23.23], [5.992, 8.669, 23.209], [6.014, 9.9, 21.09], [0.013, 0.017, 25.298], [0.022, 1.365, 27.331], [1.991, 2.794, 27.346], [1.982, 4.189, 25.33], [0.001, 0.042, 29.394], [0.021, 1.361, 31.496], [1.91, 2.909, 31.49], [1.982, 4.185, 29.373], [0.005, 5.607, 25.383], [0.011, 7.076, 27.325], [1.985, 8.486, 27.335], [1.978, 9.894, 25.337], [0.092, 5.699, 29.311], [0.013, 7.073, 31.5], [1.998, 8.692, 31.49], [1.978, 9.899, 29.358], [3.983, 11.239, 25.38], [3.976, 1.374, 27.331], [6.001, 2.71, 27.259], [6.003, 4.198, 25.332], [3.997, 11.26, 29.307], [3.978, 1.363, 31.491], [6.084, 2.835, 31.577], [6.008, 4.189, 29.373], [3.985, 5.592, 25.371], [3.981, 7.075, 27.328], [6.004, 8.47, 27.345], [6.011, 9.897, 25.332], [3.904, 5.671, 29.321], [3.982, 7.071, 31.497], [5.992, 8.669, 31.476], [6.014, 9.9, 29.357]]}, "superlattice_after_relaxing": {"cell_A": [[7.99, 0.0, 0.0], [0.0, 11.3, 0.0], [0.0, 0.0, 32.514]], "symbols": ["Ge", "Ge", "Ge", "Ge", "Ge", "Ge", "Ge", "Ge", "Ge", "Ge", "Ge", "Ge", "Ge", "Ge", "Ge", "Ge", "Ge", "Ge", "Ge", "Ge", "Ge", "Ge", "Ge", "Ge", "Ge", "Ge", "Ge", "Ge", "Ge", "Ge", "Ge", "Ge", "Ge", "Ge", "Ge", "Ge", "Ge", "Ge", "Ge", "Ge", "Ge", "Ge", "Ge", "Ge", "Ge", "Ge", "Ge", "Ge", "Ge", "Ge", "Ge", "Ge", "Ge", "Ge", "Ge", "Ge", "Ge", "Ge", "Ge", "Ge", "Ge", "Ge", "Ge", "Ge", "Zn", "Se", "Zn", "Se", "Zn", "Se", "Zn", "Se", "Zn", "Se", "Zn", "Se", "Zn", "Te", "Zn", "Se", "Zn", "Se", "Zn", "Se", "Zn", "Te", "Zn", "Te", "Zn", "Se", "Zn", "Se", "Zn", "Te", "Zn", "Se", "Zn", "Se", "Zn", "Se", "Zn", "Se", "Zn", "Se", "Zn", "Se", "Zn", "Se", "Zn", "Te", "Zn", "Se", "Zn", "Se", "Zn", "Se", "Zn", "Te", "Zn", "Te", "Zn", "Se", "Zn", "Se", "Zn", "Te", "Zn", "Se"], "positions_A": [[7.992, 0.062, 1.128], [7.986, 1.593, 3.037], [1.996, 2.987, 3.035], [1.974, 4.266, 0.954], [7.99, 0.13, 5.009], [7.989, 1.553, 7.009], [1.996, 2.969, 7.034], [1.999, 4.386, 5.038], [7.989, 0.145, 9.012], [7.99, 1.55, 11.012], [1.996, 2.963, 11.039], [1.995, 4.379, 9.037], [7.991, 0.157, 13.018], [7.986, 1.447, 15.092], [1.997, 2.84, 14.933], [1.996, 4.396, 13.034], [7.991, 5.667, 1.198], [7.987, 7.227, 3.066], [1.992, 8.624, 3.023], [1.989, 9.967, 0.982], [7.989, 5.792, 5.047], [7.99, 7.21, 7.034], [1.996, 8.621, 7.039], [2.0, 10.021, 5.032], [7.989, 5.793, 9.023], [7.989, 7.203, 11.014], [1.996, 8.615, 11.034], [1.995, 10.033, 9.036], [7.989, 5.807, 13.012], [7.987, 7.088, 15.084], [1.997, 8.476, 14.918], [1.997, 10.043, 13.029], [3.991, 0.015, 1.215], [3.996, 1.589, 3.071], [5.991, 2.994, 3.068], [6.015, 4.263, 0.994], [3.993, 0.14, 5.04], [3.993, 1.555, 7.031], [5.991, 2.966, 7.044], [5.988, 4.39, 5.061], [3.993, 0.143, 9.022], [3.993, 1.551, 11.013], [5.991, 2.961, 11.034], [5.992, 4.379, 9.04], [3.992, 0.157, 13.013], [3.998, 1.448, 15.079], [5.992, 2.845, 14.91], [5.992, 4.397, 13.019], [3.993, 5.626, 1.154], [3.996, 7.214, 3.021], [5.996, 8.632, 3.011], [5.998, 9.966, 0.956], [3.994, 5.803, 5.029], [3.993, 7.211, 7.026], [5.992, 8.621, 7.035], [5.987, 10.023, 5.027], [3.994, 5.791, 9.017], [3.993, 7.203, 11.012], [5.992, 8.615, 11.037], [5.992, 10.033, 9.036], [3.995, 5.807, 13.014], [3.997, 7.088, 15.089], [5.992, 8.486, 14.931], [5.991, 10.046, 13.034], [0.007, -0.055, 16.957], [0.026, 1.204, 19.066], [1.993, 2.64, 19.054], [2.0, 4.128, 17.073], [0.001, -0.088, 21.132], [0.021, 1.234, 23.214], [1.915, 2.773, 23.174], [1.98, 4.047, 21.064], [0.004, 5.608, 16.96], [0.016, 6.938, 19.033], [1.989, 8.35, 19.054], [2.0, 9.776, 17.035], [0.089, 5.559, 21.01], [0.013, 6.932, 23.198], [2.003, 8.544, 23.173], [1.98, 9.774, 21.061], [3.99, 11.245, 16.933], [3.975, 1.216, 19.024], [6.004, 2.55, 18.936], [5.991, 4.124, 17.038], [4.002, 11.129, 21.011], [3.981, 1.228, 23.195], [6.083, 2.705, 23.262], [6.009, 4.044, 21.044], [3.99, 5.621, 16.978], [3.977, 6.941, 19.064], [6.0, 8.315, 19.08], [5.992, 9.773, 17.066], [3.906, 5.524, 21.03], [3.984, 6.924, 23.202], [5.989, 8.522, 23.169], [6.017, 9.768, 21.066], [0.017, -0.122, 25.265], [0.018, 1.221, 27.299], [1.983, 2.651, 27.279], [1.982, 4.052, 25.276], [0.001, -0.12, 29.354], [0.024, 1.276, 31.438], [1.902, 2.903, 31.495], [1.983, 4.038, 29.291], [0.007, 5.473, 25.349], [0.014, 6.935, 27.297], [1.987, 8.346, 27.274], [1.981, 9.754, 25.282], [0.088, 5.532, 29.272], [0.012, 7.015, 31.426], [2.001, 8.686, 31.494], [1.982, 9.756, 29.284], [3.984, 11.103, 25.351], [3.974, 1.237, 27.302], [6.001, 2.572, 27.199], [6.006, 4.064, 25.282], [3.999, 11.109, 29.273], [3.985, 1.31, 31.431], [6.106, 2.813, 31.618], [6.007, 4.032, 29.318], [3.984, 5.452, 25.342], [3.983, 6.935, 27.294], [6.006, 8.329, 27.277], [6.013, 9.761, 25.28], [3.906, 5.506, 29.269], [3.979, 7.007, 31.405], [5.985, 8.66, 31.473], [6.012, 9.754, 29.275]]}, "run_times": ["r²SCAN+rVV10 relaxation of a strained layer in VASP, 2 runs (4 to 32 atoms): 65 to 2,249 s each on 16 vCPUs (AMD EPYC, Intel Xeon).", "r²SCAN and HSE06 levels of a strained layer in VASP, 2 runs (4 to 32 atoms): 246 to 1,901 s each on 16 vCPUs (AMD EPYC, Intel Xeon).", "r²SCAN levels of a strained layer, without and with spin–orbit coupling, in VASP, 2 runs (4 to 32 atoms): 62 to 1,042 s each on 16 vCPUs (AMD EPYC, Intel Xeon).", "r²SCAN relaxation of the superlattice in VASP (128 atoms): 3,081 s on 60 vCPUs (AMD EPYC)."]}